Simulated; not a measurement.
{"formula": "RuSbP", "space_group": "P2_1/c", "property": "electric field gradients and quadrupole couplings", "method": {"name": "r²SCAN", "program": "dft", "known_error": "In our tests on 74 crystals, 83 quadrupole couplings of various elements lay typically 10% from the measured ones, and within 25% four times in five, though small ones can be far off."}, "notes": ["The gradients are for atoms at rest. Vzz is the tensor's principal value of largest size. A coupling is the size of eQVzz/h, for the isotope's tabulated quadrupole moment Q (Stone, IAEA, INDC(NDS)-0833, 2021).", "Spin–orbit coupling is left out, which can move the gradients at and beside Sb. In our tests it moved some heavy elements' by next to nothing, and Bi's in Bi₂Se₃ by over half."], "caution": "Some of these results are doubtful; see the notes after them.", "values": {"sites": {"Ru": {"Vzz_1e21_V_per_m2": 2.4, "asymmetry": 0.85, "isotope": "101Ru", "quadrupole_coupling_size_MHz": 26.7, "highest_NQR_line_MHz": 7.22}, "Sb": {"Vzz_1e21_V_per_m2": 21.9, "asymmetry": 0.81, "Vzz_axis": "towards a neighbouring P", "isotope": "121Sb", "quadrupole_coupling_size_MHz": 287, "highest_NQR_line_MHz": 78.3}, "P": {"Vzz_1e21_V_per_m2": -6.04, "asymmetry": 0.77}}}, "structure": {"cell": {"a": 6.164, "b": 6.219, "c": 6.204, "beta": 109.62}, "sites": [["Ru", "4e", 0.1991, 0.0179, 0.1938], ["Sb", "4e", 0.3528, 0.6186, 0.1393], ["P", "4e", 0.1446, 0.1489, 0.8339]], "relaxed_in": "r²SCAN", "starting_structure": "a calculated one from the Alexandria database"}, "ground_state": {"method": "r²SCAN", "program": "dft", "energy_above_hull_meV_per_atom": 102, "magnetic_order": "none"}, "notes_on_the_results": {"notes": ["By Löwdin's projections, Sb's p orbital along the axis of Vzz holds 0.88 electrons, and the two across it 1.11 each on average. These counts move charge from anions to cations, so they compare only between sites with like neighbours, and to about 0.03 electron. In our tests such counts followed large changes of a gradient, but not always those of about 10%.", "At Ru and P, a coarser mesh of k-points may change the gradient by up to a quarter, or by 0.04 × 10²¹ V/m² where it is small.", "Where the asymmetry is near 1, Vzz's sign and axis say little."]}, "run_times": {"this_property": ["r²SCAN single point with electric field gradients, 2 runs (12 atoms): 12 s (810 k-points) and 15 s (392 k-points) on 16 vCPUs.", "r²SCAN single point (12 atoms, 392 k-points): 30 s on 16 vCPUs (Intel Xeon).", "Together these used 15 vCPU-minutes."]}}